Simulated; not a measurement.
{"property": "XPS core-level shifts at a defect", "host": "bixbyite In₂O₃", "formula": "In2O3", "space_group": "Ia-3", "defect": "N on a site of O next to an interstitial H", "symbol": "N_O–H_i(0)", "charge": 0, "series": ["Core-level shifts of N in bixbyite In₂O₃", "Core-level shifts of the host's atoms around a guest on a site of O next to an interstitial H in bixbyite In₂O₃"], "method": "Every value is calculated by DFT, and not measured, in the plane-wave PAW program VASP 6.6.1. The cell has 160 sites, on a lattice from r²SCAN in our DFT code, with one mean-value k-point, a cutoff of 410 eV and the PAW files H, In_d, N and O. The start is the lowest state of this charge in an earlier search of many sites, shapes and spins, in r²SCAN and HSE06. Its relaxation is in the meta-GGA r²SCAN, as a closed shell. That state's bonds, charges and core levels are used to choose at most three atoms, within 5.5 Å of the defect. On that structure, r²SCAN, the screened hybrid HSE06 and the GGA PBEsol give each one's binding energy as the difference of two total energies (ΔSCF), without and with a whole core hole. Its electron leaves the cell, the valence electrons relax, and the atoms and the other core electrons are held. The hole has no spin, and there is no spin–orbit coupling. Such an energy holds a constant of the PAW file, so only its shift is given, from a reference in the same supercell. Our own code aligns each cell with the perfect one by its far atoms' core levels, and takes out the potential of a charged defect's images, as Kumagai and Oba's point charges (Phys. Rev. B 89, 195205) in the crystal's calculated static permittivity. Bader charges are from critic2, with the smooth valence density summed in the whole density's basins, so they can differ from all-electron ones. The warm-ups start from neutral atoms' density, which in a charged cell draws a harmless warning from VASP's mixer (BRMIX).", "definitions": "A positive shift is to a higher binding energy. It's that between two peaks of one sample, with one Fermi level, in the limit of few defects. A defect that moves the Fermi level also moves all the peaks together, which isn't counted. A charged defect's own potential is counted, with no screening by free carriers or by a nearby defect of the other sign. The initial-state part is from the Kohn–Sham core level in the ground state, and the screening part is the rest, which is negative where the electrons screen the hole better than at the reference. The final state is the one that an SCF with a closed shell reached, and there are no satellites, widths or intensities. Few atoms lie beside a dilute defect, so a shift doesn't show that its peak could be seen. A small v is a vacancy.", "lab_check": "This method missed its lab check, whose mark was a mean miss of 25%. On 36 shifts of a host's atom with one or two known bonds changed, r²SCAN's mean miss was 0.63 eV, or 56% of the measured shifts' mean size (59% in HSE06 and 52% in PBEsol). Of the 34 that were measured at 0.3 eV or more, it gave 33 the right sign and 1 almost no shift, but it gave the smaller shift of Si–H in silicon the wrong sign. All are lines of O, C, Si, Ge or As, so no metal's line was checked, and none was measured at a lone defect in a bulk crystal. They are of the same bond at a surface, at an interface or in a film, where its strain, screening and charge differ. Our shift was too large in 13 of the 14 where our defect was charged (mostly O–H), and too small in 15 of the 22 where it was neutral. On 6 shifts between two forms of a guest, mostly in heavily doped or implanted samples, r²SCAN's mean miss was 2.55 eV (89%), with every sign right. Most of that miss is from two shifts in SiO₂ between forms of opposite charge, which it made about 2.5 times too large.", "known_error": "In our tests in r²SCAN, a cell about twice as large moved 35 shifts at 16 charged defects by a mean 0.02 eV (1.5% of their mean size) and at most 0.08, and 12 shifts at 6 neutral ones by a mean 0.04 eV (6%) and at most 0.15, at a deep defect in silicon. A cutoff of 600 eV with harder PAW files for the light elements moved 20 shifts by a mean 0.01 eV (0.7%). Like atoms' core levels in the perfect cells differ by up to 0.04 eV, and mostly by under 0.01, so a shift of under 0.1 eV means little. Searching 61 defects again, with three times the random moves, found a lower state at 7 of their 183 stable charges (4%).", "notes": ["H has no core level."], "lines": [{"line": "N 1s", "atom": "N1", "which": "the defect's own N", "neighbours_in_r²SCAN": "1 H at 1.03 Å, 4 In at 2.16 to 2.49 Å and 1 O at 2.79 Å", "Bader_charge_in_r²SCAN_e": -1.52, "against": "the line of N_O(-1) in the same crystal", "shift_eV": {"r²SCAN": 1.56, "HSE06": 1.55, "PBEsol": 1.35}, "agreement_between_methods": "The three methods agree on the sign. They span 0.21 eV, or 14% of their mean size.", "parts_in_r²SCAN_eV": {"initial_state": 1.01, "screening": 0.55}, "alignment_and_images_included_in_r²SCAN_eV": 0.3, "reference_sites_in_r²SCAN": [{"neighbours": "4 In at 2.09 to 2.16 Å", "Bader_charge_e": -1.5}]}, {"line": "In 3d", "atom": "In5", "which": "the In whose bonds the defect changes most, or one of several such, which is on or near a site of its own, 2.2 Å from the nearest part of the defect", "neighbours_in_r²SCAN": "5 O at 2.14 to 2.28 Å and 1 N at 2.20 Å", "Bader_charge_in_r²SCAN_e": 1.88, "against": "the line of In on the same kind of site in the perfect crystal", "shift_eV": {"r²SCAN": -0.19, "HSE06": -0.2, "PBEsol": -0.17}, "shift_from_the_mean_line_of_all_its_sites_eV": {"r²SCAN": -0.18, "HSE06": -0.19, "PBEsol": -0.16}, "agreement_between_methods": "The three methods agree on the sign. They span 0.03 eV, or 16% of their mean size.", "parts_in_r²SCAN_eV": {"initial_state": -0.13, "screening": -0.06}, "alignment_and_images_included_in_r²SCAN_eV": 0.02, "reference_sites_in_r²SCAN": [{"share": 0.25, "neighbours": "6 O at 2.18 Å", "Bader_charge_e": 1.94, "shift_from_the_mean_eV": -0.04}, {"is_this_atom's": true, "share": 0.75, "neighbours": "6 O at 2.13 to 2.23 Å", "Bader_charge_e": 1.93, "shift_from_the_mean_eV": 0.01}]}, {"line": "O 1s", "atom": "O10", "which": "of the O at and around the defect, the one with the largest initial-state shift, which is on or near a site of its own, 2.8 Å from the nearest part of the defect", "neighbours_in_r²SCAN": "4 In at 2.11 to 2.28 Å", "Bader_charge_in_r²SCAN_e": -1.29, "against": "the line of O in the perfect crystal", "shift_eV": {"r²SCAN": -0.2, "HSE06": -0.21, "PBEsol": -0.19}, "agreement_between_methods": "The three methods agree on the sign. They span 0.02 eV, or 10% of their mean size.", "parts_in_r²SCAN_eV": {"initial_state": -0.18, "screening": -0.02}, "alignment_and_images_included_in_r²SCAN_eV": 0.02, "reference_sites_in_r²SCAN": [{"neighbours": "4 In at 2.13 to 2.23 Å", "Bader_charge_e": -1.29}]}], "structure_in_r²SCAN": {"shape": "One N lies on a 4-fold site of O, with 1 H at 1.03 Å, 4 In at 2.16 to 2.49 Å and 1 O at 2.79 Å. One H lies between the sites, with 1 N at 1.03 Å, 1 O at 2.00 Å and 2 In at 2.28 to 2.40 Å. Those two atoms are 1.03 Å apart.", "largest_force_eV_per_Å": 0.03, "triplet_above_the_closed_shell_at_this_structure_and_k_point_eV": 2.2, "nearest_and_most_shifted_atoms": {"columns": "atom, x, y and z (Å from the defect's middle), Bader charge (e), and initial-state shift (eV; In 3d, N 1s and O 1s) from its own site in the perfect crystal, or for one of the defect's own atoms from its reference", "rows": ["N1 -0.256 -0.304 0.327 -1.52 +1.01", "H2 0.256 0.304 -0.327 +0.41 –", "O3 -0.382 1.544 -1.765 -1.30 -0.07", "In4 -1.994 0.554 -0.630 +1.88 -0.03", "In5 0.984 -2.017 -0.284 +1.88 -0.13", "In6 0.981 0.537 1.946 +1.89 -0.05", "In7 -1.596 -1.662 1.929 +1.93 +0.26", "O8 1.948 1.984 0.571 -1.29 -0.07", "O9 1.950 -0.875 -1.833 -1.29 -0.06", "O10 2.453 -0.789 0.954 -1.29 -0.18", "In11 0.970 0.556 -3.174 +1.93 +0.02", "In12 3.181 0.547 -0.619 +1.92 -0.04", "O13 -0.484 -3.176 0.963 -1.29 +0.04", "In14 0.967 3.100 -0.967 +1.92 +0.01", "O15 -3.143 -0.902 0.603 -1.29 +0.10", "O16 -0.036 -0.900 3.242 -1.28 +0.09", "O17 -3.166 1.976 -1.820 -1.28 +0.06"]}, "references": {"N_O(-1)": "One N lies on a 4-fold site of O, with 4 In at 2.09 to 2.16 Å."}, "primitive_cell_Å": ["5.0785 5.0785 5.0785", "5.0785 -5.0785 -5.0785", "-5.0785 5.0785 -5.0785"], "supercell_matrix": [[-1, 1, 0], [-1, -1, -2], [-1, -2, -1]], "nearest_image_Å": 14.4}, "run_times": ["r²SCAN relaxation in VASP, with core levels and a triplet's single point, 2 runs (160 to 161 atoms): 1,202 to 1,700 s each on 16 vCPUs (AMD EPYC).", "r²SCAN relaxation of the perfect cell in VASP, with core levels and Bader charges (160 atoms): 545 s on 16 vCPUs (AMD EPYC).", "r²SCAN single point in VASP, and its Bader charges in critic2, 3 runs (160 to 161 atoms): 354 to 965 s each on 16 vCPUs (AMD EPYC, Intel Xeon).", "r²SCAN single points without a core hole and with each, in VASP, from a semilocal warm-up, 4 runs (160 to 161 atoms): 1,473 to 3,515 s each on 16 vCPUs (AMD EPYC, Intel Xeon).", "HSE06 single point without a core hole, in VASP, from a semilocal warm-up, 3 runs (160 to 161 atoms): 1,427 to 2,615 s each on 16 vCPUs (AMD EPYC, Intel Xeon).", "HSE06 single point with a core hole, in VASP, from a semilocal warm-up, 7 runs (160 to 161 atoms): 1,408 to 4,252 s each on 16 vCPUs (AMD EPYC, Intel Xeon).", "PBEsol single points without a core hole and with each, in VASP, from a semilocal warm-up, 4 runs (160 to 161 atoms): 307 to 1,905 s each on 16 vCPUs (AMD EPYC).", "PBEsol single point without a core hole, in VASP, from a semilocal warm-up (160 atoms): 215 s on 16 vCPUs (AMD EPYC)."]}